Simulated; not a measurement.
{"formula": "CuZn2AlS4", "space_group": "I-42m", "property": "pair of antisites", "of": {"defect": "Cu and Zn on each other's sites", "charge": 0}, "method": {"name": "r²SCAN supercell, relaxed in a fixed cell", "program": "dft", "known_error": "It wasn't checked against measurement; in our tests larger cells changed it by up to 0.52 eV, and may change it by more where the two atoms aren't neighbours or leave their sites."}, "notes": ["Two nearby atoms of unlike elements, from among Al, Cu and Zn, were exchanged in a supercell of 64 atoms that repeats every 10.7 Å, and all atoms were relaxed in the fixed cell.", "Only the neutral defect was calculated, though in a crystal with a gap a charged one may cost less.", "The remaining notes are on the crystal's structure and ground state.", "r²SCAN puts Cu's and Ag's filled d levels too high, so such a compound's gap is typically 0.6 to 1.1 eV too narrow, and can close."], "structure": {"cell": {"a": 5.343, "c": 10.63}, "sites": [["Cu", "2a", 0, 0, 0], ["Zn", "4d", 0, 0.5, 0.25], ["Al", "2b", 0, 0, 0.5], ["S", "8i", 0.2463, 0.2463, 0.3786]], "relaxed_in": "r²SCAN", "starting_structure": "a calculated one, made by putting other elements into a structure from the Materials Project or the Crystallography Open Database and relaxing it with the learned potential PET-OMat"}, "values": {"energy_to_exchange_two_nearby_atoms_eV": 0.32}, "ground_state": {"method": "r²SCAN", "program": "dft", "energy_above_hull_meV_per_atom": 1, "magnetic_order": "none"}, "notes_on_the_results": {"notes": ["The cheapest pair is Cu–Zn (3.77 Å), whose exchange takes 0.32 eV.", "The mean distance to the atoms that were nearest to each site goes from 2.31 to 2.34 Å with Zn on Cu's site (4 S) and from 2.33 to 2.30 Å with Cu on Zn's site (4 S).", "The crystal's gap in r²SCAN is 2.19 eV, and the swap leaves no level deep in it, and no free electrons or holes. Its filled levels lie up to about 0.2 eV above the valence band.", "A learned potential (PET-OMat) gave DFT its first guesses, and found no other low minimum by pushing the atoms around this pair, leaving aside any in which it goes back. Also relaxed: Al–Zn (3.77 Å), 0.08 eV higher. A further pair was relaxed only with that potential, which puts Al–Cu (3.78 Å) higher, though it can misrank them."]}, "run_times": {"this_property": ["The learned potential PET-OMat, relaxations of a supercell with an antisite pair (64 atoms, 3 defect positions): 23 s on 16 vCPUs (AMD EPYC).", "r²SCAN relaxation in a fixed cell, 3 runs (64 atoms, 9 k-points, 4 steps): 25 to 33 s each on 16 vCPUs (AMD EPYC), summing to 85 s.", "r²SCAN single point, 6 runs (64 atoms): from 28 s (16 k-points) to 43 s (9 k-points, spin-polarised) on 16 vCPUs (AMD EPYC), summing to 3.6 min.", "r²SCAN single point, 2 runs (8 atoms): 7 s (72 k-points) and 8 s (128 k-points) on 4 vCPUs (AMD EPYC).", "Together these used 87 vCPU-minutes.", "Its runs, timed or not, include those on the perfect crystal."]}}